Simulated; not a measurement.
{"material": "amorphous SiO₂/largely crystalline HfO₂ with an oxide layer of 75% Dy and 25% Gd", "family": "dipole layers between amorphous silica and largely crystalline hafnia", "design": {"dopant": "Gd", "codopant": "Dy", "share": 75}, "added_cations_1e14_per_cm2": {"Dy": 5.44, "Gd": 1.81}, "method": "Learned potentials made this structure. NEP89 quenched the two films, and PET-MAD relaxed them, and then, with every mass set to 25 u, melted the middle of the stack at 5000 K, held it at 3200 K for 4.5 ps, cooled it to 1400 K in 9 ps and then to 100 K, and relaxed it. r²SCAN in VASP at 420 eV (PAW, Γ point, dipole correction) then relaxed it for up to 12 steps, towards 0.12 eV/Å. Atoms tagged 0 stayed where the potentials put them, and those tagged 2 moved as one body. A threshold shift is the vacuum step of a blank, which is the same stack with a layer of HfO₂, less this stack's. The learned potential is poor for open 4f shells, so it melted Y in place of Dy, and only the DFT relaxation tells the two apart. There Dy is trivalent, with its 4f electrons held in the core, so their levels are left out of the gap. The learned potential is poor for open 4f shells, so it melted Y in place of Gd, and only the DFT relaxation tells the two apart. There Gd is trivalent, with its 4f electrons held in the core, so their levels are left out of the gap. Our DFT code has no PAW file of Eu, Gd or Yb with 4f in the core, so VASP calculated these cells. The undoped ones are our DFT code's.", "check_against_measurements": {"summary": "This method missed its check against measured shifts twice. At first, against the stack with no layer, only three of La, Al, Y, Mg and Sc had the right sign, where four were asked. The blank was brought in after that, and Ti, Ta, Sr and three lanthanides were tried, the last with Y standing in for them in the melt. Differences between layers were then 0.32 V off (root mean square), where 0.25 was allowed and predicting no change gives 0.44. Against the blank, ten of the 11 shifts were too negative, and two of the three measured as positive weren't reproduced. The most negative shift was about twice the largest reported for it, and for the four new elements with negative measured shifts, differences were no better than predicting none. So the check supports a large change's direction, and not its size. Most measured doses are unknown, and two values are inferred from abstracts. The other elements, and the gap, thickness and energy, are unchecked.", "properties": {"threshold shift": {"bar": "missed, with differences between layers 0.32 V off, where 0.25 was allowed and predicting no change gives 0.44, and two of three measured positive shifts not reproduced", "least_change_taken_as_resolved": "0.75 V"}}}, "limits": "There is no silicon channel, gate metal or fixed charge, and the layer was put at the interface by hand. The potentials have no explicit long-range electrostatics. PET-MAD's energies favour large dipoles more than r²SCAN's do, so it probably exaggerates differences between layers. The slab's free faces can set its gap. The melt's height is fixed by an assumed volume for each oxide, which the added thickness mostly repeats.", "caution": "Some of these results are doubtful; see the notes after them.", "zero_of_the_shifts": "The blank only adds HfO₂ to HfO₂, which should shift nothing, yet its vacuum step lies 0.26 ± 0.05 V from that of the stack with no layer, for an unknown cause. So the zero of these shifts is unsure by about that much, and those from the blank were mostly more negative than the measured ones.", "cells": 128, "threshold_shift_V": {"mean": -0.451, "standard_error": 0.075}, "added_thickness_angstrom": {"mean": 2.54, "standard_error": 0.023}, "slab_gap_r2SCAN_plus_HSE06_opening_eV": {"mean": 4.936, "standard_error": 0.043}, "energy_per_cation_from_crystalline_oxide_eV": {"mean": -0.101, "standard_error": 0.029}, "single_cells_shifts_V": [-1.03, -1.59, -0.12, -1.4, -0.31, 0.74, 0.01, -1.97, -0.88, 1.1, 0.81, -0.39, -0.49, -1.46, 0.73, 0.87, -0.38, -1.47, -0.59, -1.47, -0.35, 0.09, -0.82, 0.32, -0.87, -0.07, 0.27, -0.73, -0.96, -1.02, -0.74, -1.23, -1.22, -2.83, 0.9, -0.54, 0.65, -0.8, -0.82, -0.07, -1.88, -0.37, -1.0, -1.56, 0.01, -1.05, 0.67, 0.87, -0.42, -0.92, -1.11, 1.61, -1.34, 0.39, -0.1, -0.79, -1.18, -0.57, -0.16, 0.01, -1.38, -0.15, 0.36, -2.27, -0.67, 1.36, -0.07, -1.7, -0.72, -0.87, -0.56, 0.28, -1.48, 0.13, 0.76, -0.22, -1.06, -2.01, -0.98, -0.6, -1.3, -0.96, 0.4, -0.14, -0.35, -0.52, 0.5, 0.16, -1.72, -0.76, 0.75, -0.25, -0.2, 0.13, 0.07, -0.09, -1.78, -0.33, -1.42, -1.59, -0.22, -0.45, 0.71, -0.14, 0.18, -0.66, 0.55, 0.22, -0.32, -0.4, 0.3, -0.6, -1.45, 0.08, -1.31, -1.14, -0.1, -1.02, 1.62, 1.62, 0.31, -0.73, -0.11, -0.98, -1.63, -1.24, -0.38, -0.16], "report": "Means over 128 cells, each ± its standard error. Learned potentials melted, quenched and relaxed them, and r²SCAN relaxed their middles further.\nThreshold shift from the blank: −0.45 ± 0.07 V. Single cells scatter by 0.85 V, with quartiles of −1.03, −0.41 and +0.08 V.\nThat is a dipole of −0.16 ± 0.03 D for each added cation, counted positive where the hafnia's side is positive.\nFrom the stack with no layer, the shift would be −0.19 ± 0.08 V. The check against measurements didn't settle which zero is better.\nFormal ionic charges on the same atoms, with no electronic screening, would give −0.60 ± 0.30 V from the blank.\nMeasured with Dy alone, in other stacks: about −0.25 V from a 1 nm cap, of which an unknown share reached the interface (Van Elshocht et al., Journal of Vacuum Science and Technology B 27, 209, 2009).\nMeasured with Gd alone, in other stacks: about −0.35 V from a cap of unknown dose, though +0.11 V without the gate's silicon overlayer (Caraveo-Frescas et al., Applied Physics Letters, 2012).\nDy: effective coordination number 5.2, with Dy–O bonds of 2.26 Å. Of its oxygens, 46% also bind Si and 57% Hf. Its depths have a standard deviation of 2.0 Å.\nGd: effective coordination number 5.3, with Gd–O bonds of 2.29 Å. Of its oxygens, 48% also bind Si and 53% Hf. Its depths have a standard deviation of 1.9 Å.\nAgainst the stack with no layer, Si–O–Si bridges change by −2.9 ± 0.2 a cell, and oxygens on just one Si by +6.0 ± 0.4. Against the blank, whose HfO₂ itself opens about two bridges, they change by −0.9 ± 0.2 and +1.9 ± 0.4.\nThickness added to the stack with no layer: +2.54 ± 0.02 Å. The melt was held 2.72 Å taller, by an assumed 37.5 Å³ for each added cation with its oxygen, so this thickness mostly repeats an input.\nGap of the whole slab: 4.94 ± 0.04 eV, against 5.09 in the blank. It is r²SCAN's mean of 3.93 eV, plus the 1.00 eV that HSE06 adds in 4 of the cells.\nIn r²SCAN the highest filled state lies 93% on O, with 33% in the two unmelted outer layers. In r²SCAN the lowest empty state lies 57% on Hf, 23% on O, 11% on Dy, 6% on Si, with 54% in the two unmelted outer layers. A state's shares are of its weight inside VASP's PAW spheres, and another division would give other shares.\nEnergy to take in a cation from Dy₂O₃ (space group 206, relaxed in r²SCAN in VASP) and Gd₂O₃ (space group 206, relaxed in r²SCAN in VASP): −0.10 ± 0.03 eV. It includes what the fast quench leaves in the glass.\nThe learned potential is poor for open 4f shells, so it melted Y in place of Dy, and only the DFT relaxation tells the two apart. There Dy is trivalent, with its 4f electrons held in the core, so their levels are left out of the gap.\nThe learned potential is poor for open 4f shells, so it melted Y in place of Gd, and only the DFT relaxation tells the two apart. The undoped ones are our DFT code's.\nr²SCAN's root mean square force on the melted atoms was 0.25 eV/Å before it relaxed them. The largest force left in a cell has a median of 0.14 eV/Å, and is at most 3.00.", "notes_on_the_results": {"known_limit": "Where our DFT code holds a lanthanide's 4f shell in the core, it uses pslibrary's PAW files with an added f projector. That projector was set by agreement with VASP, so a repeat in VASP isn't wholly independent. "}, "run_times": ["melt and quench of 2 cells with the learned potential PET-MAD, 64 runs (164 atoms): 3,601 to 6,739 s each on 4 vCPUs (AMD EPYC).", "r²SCAN relaxation in VASP, 128 runs (164 atoms): 1,107 to 6,938 s each on 16 vCPUs (AMD EPYC, Intel Xeon).", "HSE06 single point in VASP, 4 runs (164 atoms): 1,391 to 2,169 s each on 16 vCPUs (AMD EPYC, Intel Xeon)."]}